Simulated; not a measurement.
{"formula": "VSe4", "space_group": "C2/c", "property": "band gap and magnetic moments under pressure", "method": {"name": "r²SCAN+rVV10, from cells of slightly less and more volume with the shape and atoms relaxed, at 0 K", "program": "dft", "known_error": "In our tests of r²SCAN on nine mostly stiff crystals without moments, the gap's dE/d ln V was on average 1.0 eV from the measured one and its dE/dP 7 meV per GPa, though a soft crystal's error per GPa can be many times that, and those tests say nothing of a magnet's slopes."}, "notes": ["Its molecules, chains or layers are only weakly bound to one another, so the modulus, and any slope per GPa, is rough.", "The remaining notes are on the crystal's structure and ground state.", "Without a U, the gap in r²SCAN+rVV10 of a compound with moments on an open d shell can be several times too narrow.", "r²SCAN+rVV10 can choose the wrong magnetic order, or give one to a crystal that really has none."], "structure": {"cell": {"a": 13.448, "b": 10.898, "c": 7.103, "beta": 109.99}, "sites": [["V", "8f", 0.1254, 0.2486, 0.3754], ["Se", "8f", 0.0182, 0.3542, 0.0296], ["Se", "8f", 0.0331, 0.1429, 0.0436], ["Se", "8f", 0.2202, 0.2096, 0.7511], ["Se", "8f", 0.2477, 0.0648, 0.5379]], "relaxed_in": "r²SCAN+rVV10", "starting_structure": "a guess, made by putting other elements into another crystal's structure, and relaxing or resizing it with learned potentials"}, "values": {"gap_slope_with_pressure_meV_per_GPa": -187, "gap_slope_with_log_volume_eV": 3.56, "least_direct_gap_slope_with_log_volume_eV": 3.21, "log_moment_slope_with_log_volume": 0.4, "hydrostatic_bulk_modulus_GPa": 19.0}, "ground_state": {"method": "r²SCAN+rVV10", "program": "dft", "energy_above_hull_meV_per_atom": 5, "band_gap_eV": 0.76, "magnetic_order": "antiferromagnetic"}, "notes_on_the_results": {"notes": ["With 2% less and more volume (steps of 0.02 in ln V), and the shape and atoms relaxed, in the same magnetic order, the pressure changes by +0.42 and −0.35 GPa, which is a bulk modulus of 19.0 GPa. Each 1% of volume changes a by 0.26%, b by 0.42% and c by 0.44%, and the angles too.", "The r²SCAN+rVV10 gap changes by −73 meV when squeezed and by +69 meV when stretched, so dE/d ln V is 3.56 eV and dE/dP is −187.0 meV per GPa.", "The least direct gap changes by −65 meV when squeezed and by +63 meV when stretched, so its dE/d ln V is 3.21 eV and its dE/dP is −168.8 meV per GPa.", "The integral of the spin density's size, which is 0.36 μB per atom, changes by −0.82% when squeezed and by +0.77% when stretched, so d ln m/d ln V is 0.40."]}, "run_times": {"this_property": ["r²SCAN+rVV10 relaxation in a fixed cell, 9 runs (40 atoms, 54 k-points, spin-polarised): from 65 s (1 step) to 3.5 min (5 steps) on 16 vCPUs (AMD EPYC), summing to 19 min.", "r²SCAN+rVV10 single point with band energies, 3 runs (40 atoms, 54 k-points, bands at 23 k-points, spin-polarised): 73 to 98 s each on 16 vCPUs (AMD EPYC), summing to 4.1 min.", "Together these used 6.1 vCPU-hours."]}}